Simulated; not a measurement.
{"formula": "Nb4VMo5", "space_group": "P4/mmm", "property": "electric field gradients and quadrupole couplings", "method": {"name": "r²SCAN", "program": "dft", "known_error": "In our tests on 74 crystals, 83 quadrupole couplings of various elements lay typically 10% from the measured ones, and within 25% four times in five, though small ones can be far off."}, "caution": "Some of these results are doubtful; see the notes after them.", "structure": {"cell": {"a": 3.189, "c": 15.926}, "sites": [["Nb", "2g", 0, 0, 0.1955], ["Nb", "2g", 0, 0, 0.3984], ["V", "1a", 0, 0, 0], ["Mo", "1d", 0.5, 0.5, 0.5], ["Mo", "2h", 0.5, 0.5, 0.0938], ["Mo", "2h", 0.5, 0.5, 0.2966]], "relaxed_in": "r²SCAN", "starting_structure": "a calculated one from the Alexandria database"}, "values": {"sites": null}, "ground_state": {"method": "r²SCAN", "program": "dft", "energy_above_hull_meV_per_atom": 20, "magnetic_order": "none"}, "notes_on_the_results": {"notes": ["The gradients are for atoms at rest. Vzz is the tensor's principal value of largest size, in 10²¹ V/m², and η its asymmetry. C_Q is the size of eQVzz/h, for ⁹³Nb, which has spin 9/2 and Q = −320 mb (Stone, IAEA, INDC(NDS)-0833, 2021). A site's number counts its element's sites in the structure's order. None is given as a value, since a gradient at Nb didn't settle.", "The gradient at Nb1 didn't settle, since its Vzz of about +0.08 changes by 0.16 on a coarser mesh of k-points.", "The gradient at Nb2 didn't settle, since its Vzz of about +0.18 changes by 0.15 on a coarser mesh of k-points.", "Vzz at other sites: V −0.97, Mo1 +0.93, Mo2 −0.57, Mo3 +0.81. Vzz at Mo2 is unsure, since it changes much with the k-points.", "At another element's site that isn't called unsure, a coarser mesh of k-points may change the gradient by up to a quarter, or by 0.04 × 10²¹ V/m² where it is small."]}, "run_times": {"this_property": ["r²SCAN single point with electric field gradients (10 atoms, 2,592 k-points): 15 s on 16 vCPUs (AMD EPYC).", "r²SCAN single point with electric field gradients (10 atoms, 1,176 k-points): 21 s on 4 vCPUs (AMD EPYC).", "Together these used 5.4 vCPU-minutes."]}}